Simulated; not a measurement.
{"formula": "Ba3Pd2Ag3", "space_group": "Cmcm", "property": "plasma frequency and Fermi velocity", "method": {"name": "r²SCAN", "program": "The DFT code and BoltzTraP2 26.3.1", "known_error": "In our tests on 28 metals, its plasma frequencies missed the measured ones by 13% in the median and were mostly too high, most of all in the magnets Fe and FeSn, at 1.7 and 2.6 times the measured."}, "notes": ["BoltzTraP2 interpolated the bands from 574 irreducible k-points. The sums over the Fermi surface are at 300 K, without spin–orbit coupling. The plasma frequency is Drude's, unscreened. All electrons are taken to have one mean free path λ, which isn't calculated. Correlations that make electrons heavier are left out."], "values": {"plasma_frequency_eV": 2.5, "rms_fermi_velocity_1e5_m_per_s": 4.67, "resistivity_times_mean_free_path_1e-16_ohm_m2": 40.0, "lowest_plasma_frequency_eV": 2.21, "highest_plasma_frequency_eV": 2.76, "resistivity_times_mean_free_path_along_best_axis_1e-16_ohm_m2": 34.8, "resistivity_times_mean_free_path_along_worst_axis_1e-16_ohm_m2": 50.4}, "structure": {"cell": {"a": 4.617, "b": 11.976, "c": 17.292}, "sites": [["Ba", "4c", 0, 0.0923, 0.25], ["Ba", "8f", 0, 0.3656, 0.0872], ["Pd", "8f", 0, 0.3356, 0.6194], ["Ag", "4c", 0, 0.8, 0.25], ["Ag", "8f", 0, 0.0819, 0.0558]], "relaxed_in": "r²SCAN", "starting_structure": "a calculated one from the Alexandria database"}, "ground_state": {"method": "r²SCAN", "program": "dft", "energy_above_hull_meV_per_atom": 30, "magnetic_order": "none"}, "notes_on_the_results": {"notes": ["The plasma frequency is 2.76 eV along c, 2.49 along a and 2.21 along b, with a root mean square of 2.50. On their own k-mesh, these sums have 0.33 states per eV and atom at the Fermi level.", "The resistivity times λ is 34.8 × 10⁻¹⁶ Ω m² along a, 37.8 along c and 50.4 along b, with a harmonic mean of 40.0."]}, "run_times": {"this_property": ["r²SCAN single point with band energies, 7 runs (16 atoms, 120 k-points): from 33 s (bands at 42 k-points) to 2.2 min (bands at 320 k-points) on 16 vCPUs (Intel Xeon), summing to 10 min.", "BoltzTraP2, band interpolation and Boltzmann transport, 4 runs (16 atoms): from 2 s (6 bands, 42 irreducible k-points) to 4 s (7 bands, 574 irreducible k-points) on 4 vCPUs (Intel Xeon), summing to 12 s.", "Together these used 2.8 vCPU-hours."]}}